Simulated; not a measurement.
{"formula": "RuAl8", "space_group": "I4/mmm", "property": "plasma frequency and Fermi velocity", "method": {"name": "r²SCAN", "program": "The DFT code and BoltzTraP2 26.3.1", "known_error": "In our tests on 28 metals, its plasma frequencies missed the measured ones by 13% in the median and were mostly too high, most of all in the magnets Fe and FeSn, at 1.7 and 2.6 times the measured."}, "notes": ["BoltzTraP2 interpolated the bands from 997 irreducible k-points. The sums over the Fermi surface are at 300 K, without spin–orbit coupling. The plasma frequency is Drude's, unscreened. All electrons are taken to have one mean free path λ, which isn't calculated. Correlations that make electrons heavier are left out."], "values": {"plasma_frequency_eV": 6.16, "rms_fermi_velocity_1e5_m_per_s": 7.3, "resistivity_times_mean_free_path_1e-16_ohm_m2": 10.1, "lowest_plasma_frequency_eV": 5.55, "highest_plasma_frequency_eV": 7.22, "resistivity_times_mean_free_path_along_best_axis_1e-16_ohm_m2": 7.99, "resistivity_times_mean_free_path_along_worst_axis_1e-16_ohm_m2": 11.7}, "structure": {"cell": {"a": 8.433, "c": 3.855}, "sites": [["Ru", "2a", 0, 0, 0], ["Al", "8h", 0.3409, 0.3409, 0], ["Al", "8i", 0.3241, 0, 0]], "relaxed_in": "r²SCAN", "starting_structure": "a calculated one from the Alexandria database"}, "ground_state": {"method": "r²SCAN", "program": "dft", "energy_above_hull_meV_per_atom": 94, "magnetic_order": "none"}, "notes_on_the_results": {"notes": ["The plasma frequency is 5.55 eV in the ab plane and 7.22 along c, with a root mean square of 6.16. On their own k-mesh, these sums have 0.41 states per eV and atom at the Fermi level.", "The resistivity times λ is 11.7 × 10⁻¹⁶ Ω m² in the ab plane and 7.99 along c, with a harmonic mean of 10.1."]}, "run_times": {"this_property": ["r²SCAN single point with band energies (9 atoms, 320 k-points, bands at 78 k-points): 7 s on 4 vCPUs (AMD EPYC).", "r²SCAN single point with band energies, 6 runs (9 atoms, 320 k-points): from 5 s (bands at 159 k-points) to 9 s (bands at 320 k-points) on 16 vCPUs (AMD EPYC), summing to 42 s.", "BoltzTraP2, band interpolation and Boltzmann transport, 4 runs (9 atoms, 6 bands): from 11 s (78 irreducible k-points) to 25 s (997 irreducible k-points) on 4 vCPUs (Intel Xeon), summing to 64 s.", "Together these used 16 vCPU-minutes."]}}